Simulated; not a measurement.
{"molecule": "Si(OH)3(OMe)", "what": "How trihydroxy(methoxy)silane ionises, takes up an electron and breaks into ions, in the gas", "formula": "CH6O4Si", "ligands": {"OH": "hydroxo", "OMe": "methoxo"}, "about": "Each species is calculated as one molecule in vacuum, in its lowest form found. Molecules are chosen to fill series, and some have never been made.", "series": ["The ions of Si(OMe)X3, in the gas", "The ions of Si(OH)3X, in the gas", "The ions of Si(OH)ₙ(OMe), in the gas", "The ions of Si(OH)₄₋ₙ(OMe)ₙ, in the gas", "Ions by the loss of X from Si(OMe)X3, in the gas", "Ions by the loss of OH from Si(OH)3X, in the gas", "Ions by the loss of OH from Si(OH)ₙ(OMe), in the gas", "Ions by the loss of OH from Si(OH)₄₋ₙ(OMe)ₙ, in the gas", "Ions by the loss of OMe from Si(OMe)X3, in the gas", "Ions by the loss of X from Si(OH)3X, in the gas", "Ions by the loss of OMe from Si(OH)ₙ(OMe), in the gas", "Ions by the loss of OMe from Si(OH)₄₋ₙ(OMe)ₙ, in the gas"], "method": {"program": "PySCF 2.15.1, with density fitting. Our own code converges most of its orbitals, by direct minimisation, moves the atoms, and does some of its sums in a faster order.", "structures": "Relaxed in ωB97X-D3(BJ) and def2-TZVP (def2-SVP on C and H past 12 atoms), with core potentials beyond Kr, and with diffuse s and p functions for an anion. Differences of its forces gave the harmonic vibrations. Hirshfeld's charges and spins rest on spherical, spin-restricted Hartree–Fock atoms in their ground configurations, with fractional fillings.", "search": "A neutral's shapes, conformers and spins were searched with the learned potential OrbMol-v2, and then with DFT. Each ion was relaxed in its likely spins, first in def2-SVP, from the neutral's structure, from forms that the potential proposed and, with up to 8 atoms, from stretched and bent ones. It's the lowest form that any start reached, even if its bonds changed. Other isomers weren't searched for, and may lie lower.", "energies": "Differences of single points on those structures, with all electrons and scalar relativity (X2C), in x2c-TZVPPall with diffuse s, p and d functions (on H, x2c-TZVPall with a diffuse s). Each electronic state is the lowest found in ωB97X-D3(BJ), and the other methods start from it. Open shells are unrestricted, and so is a singlet where that was found to lower it. The main method is ωB97M-V, whose VV10 term is added after convergence, and B2GP-PLYP is a double hybrid. Each species has the spin that is lowest in ωB97M-V, unless all three other functionals put another lower. PBE0, and r²SCAN more so, tend to spread a hole or an extra electron too widely, which makes such ions too stable. An anion counts only if it holds its electron, in ωB97M-V and at its own structure, since the energy of one that doesn't depends on the basis.", "CCSD(T)": "On BHandHLYP's determinant of the same state, in x2c-QZVPPall with diffuse s to f functions (on H, x2c-TZVPPall with diffuse s and p). The empty orbitals are cut to the natural ones with fillings over about 10⁻⁴, and MP2 adds the rest. The valence is correlated, with the outer core of groups 1 to 12 and the filled d shell of groups 13 and 14. It isn't extrapolated to a complete basis.", "shared_terms": "Every method's value includes the same spin–orbit shift, from two-component X2C with Boettger's screening, in a split-valence basis, with 30% exact and 70% non-collinear Slater exchange, whose spin part is scaled where a transition metal's spin would otherwise change. In tests that scaling itself lowered a state by up to 0.14 eV (2% of an ionisation energy), and which states had it isn't recorded. The shift can also miss much of a degenerate level's lowering, which matters most in small radicals of heavy metals. Adiabatic values and thresholds are for 0 K, with the same unscaled zero-point energies. Vertical ones have none. An affinity is positive where the anion lies below the neutral.", "neutrals_whose_search_was_refined_in_PBE0-D3(BJ)_in_dft": ["OH", "Si(OH)3", "OCH3"]}, "checks_against_measurements": ["On 58 measured vertical ionisation energies of main-group molecules (all closed-shell, and mostly halides, hydrides and organics), ωB97M-V is off by a mean of 0.14 eV (1.3%), which passes the limit of 3% that was set beforehand, as do its trends. It had no case like this one, so this counts as unchecked.", "On 34 measured adiabatic ionisation energies of main-group molecules (mostly small hydrides, halides and alkyls, and none of Ga, In, Sn or Zn), ωB97M-V is off by a mean of 0.16 eV (1.6%), which passes the limit of 3% that was set beforehand, as do its trends. It had no case like this one, so this counts as unchecked.", "On 16 measured thresholds of dissociative ionisation (of halomethanes, three hydrides and three carbonyls), ωB97M-V is off by a mean of 0.25 eV (2.1%), which passes the limit of 3% that was set beforehand, as do its trends. It had no case like this one, so this counts as unchecked.", "Vertical affinities and the other thresholds have no check of their own."], "check_of_the_search": "120 of these molecules, of up to 25 atoms, were drawn at random and calculated again from other starts, with twice the search. Of 63 main-group ones, 59 kept their ionisation energies and adiabatic affinity within 0.05 eV (about 0.5% of an ionisation energy), and in 1 a value changed by over 0.2 eV or only one search found the ion. Of 57 with a transition metal, 54 kept their ionisation energies and adiabatic affinity within 0.05 eV (about 0.5% of an ionisation energy), and in none a value changed by over 0.2 eV or only one search found the ion.", "check_in_a_second_code": "Psi4 1.11 repeated ωB97M-V's single points for 56 small molecules drawn at random, from its own first guess and with no search for the electronic state. Of 99 adiabatic ionisation energies and affinities, 88 agree within 0.02 eV (about 0.2% of an ionisation energy, or 1% of an affinity), and 9 differ by over 0.1 eV. In 8 of those Psi4's total energies are the higher, as they would be if it stopped in a higher state. The median difference is 0.3 meV. ", "ionisation": {"vertical_ionisation_energy": {"eV": {"ωB97M-V": 10.91, "PBE0-D3(BJ)": 10.64, "r²SCAN-D4": 10.27, "B2GP-PLYP-D3(BJ)": 11.06, "CCSD(T)": 11.14}, "agreement": "They agree on its sign, and span 0.87 eV (8% of ωB97M-V's).", "of_which_eV": {"spin–orbit": 0.0}}, "adiabatic_ionisation_energy": {"eV": {"ωB97M-V": 9.91, "PBE0-D3(BJ)": 9.73, "r²SCAN-D4": 9.58, "B2GP-PLYP-D3(BJ)": 10.02, "CCSD(T)": 10.12}, "agreement": "They agree on its sign, and span 0.54 eV (5% of ωB97M-V's).", "of_which_eV": {"zero-point": -0.11, "spin–orbit": 0.0}}, "the_ion's_relaxation_from_the_neutral's_structure_in_ωB97M-V_eV": -0.89, "the_orbital_that_is_emptied_in_ωB97M-V": {"percent_on": {"O 2p": 77, "H 1s": 13, "C 2p": 7}, "rms_radius_Å": 1.5, "without_that_electron_it_is_a": "doublet"}}, "attachment": {"notes": ["At the neutral's structure, Si(OH)3(OMe)⁻ isn't bound in these calculations, so no vertical affinity is given.", "The lowest form found of Si(OH)3(OMe)⁻ doesn't hold its electron in ωB97M-V."]}, "breaking": {"a_threshold_is": "The least energy that an electron has to bring, for two parts at rest in their lowest forms. An ion can appear later than that, since no barrier or rate of breaking is calculated, and attachment happens only at the molecule's resonances, which aren't calculated either. A negative threshold means that the step gives out energy. To break a bond into neutrals or an ion pair, an electron usually has to excite the molecule first, which can take several eV more than the energy given. Only the breaks that are listed were calculated, and another, such as one within a ligand or the loss of H2 or HX, may need less.", "breaks": [{"parts": [{"species": "Si(OH)2(OMe)", "name": "dihydroxo(methoxo)silicon", "spins": {"Si(OH)2(OMe)": "doublet", "Si(OH)2(OMe)⁺": "singlet", "Si(OH)2(OMe)⁻": "singlet"}, "in_ωB97M-V_eV": {"adiabatic ionisation energy": 6.35, "adiabatic electron affinity": 1.48}}, {"species": "OH", "name": "hydroxyl radical", "spins": {"OH": "doublet", "OH⁺": "triplet", "OH⁻": "singlet"}, "in_ωB97M-V_eV": {"adiabatic ionisation energy": 12.98, "adiabatic electron affinity": 1.7}}], "thresholds": [{"bond dissociation energy at 0 K": "Si(OH)3(OMe) → Si(OH)2(OMe) + OH", "eV": {"ωB97M-V": 5.92, "PBE0-D3(BJ)": 5.63, "r²SCAN-D4": 5.61, "B2GP-PLYP-D3(BJ)": 5.82, "CCSD(T)": 5.93}, "agreement": "They agree on its sign, and span 0.32 eV (5% of ωB97M-V's).", "of_which_eV": {"zero-point": -0.2, "spin–orbit": 0.0}}, {"dissociative ionisation": "e⁻ + Si(OH)3(OMe) → Si(OH)2(OMe)⁺ + OH + 2 e⁻", "eV": {"ωB97M-V": 12.27, "PBE0-D3(BJ)": 12.2, "r²SCAN-D4": 12.22, "B2GP-PLYP-D3(BJ)": 12.24, "CCSD(T)": 12.38}, "agreement": "They agree on its sign, and span 0.18 eV (1% of ωB97M-V's).", "of_which_eV": {"zero-point": -0.15, "spin–orbit": 0.0}, "dissociation_energy_of_Si(OH)3(OMe)⁺_into_these_in_ωB97M-V_eV": 2.36}, {"dissociative ionisation": "e⁻ + Si(OH)3(OMe) → Si(OH)2(OMe) + OH⁺ + 2 e⁻", "eV": {"ωB97M-V": 18.89, "PBE0-D3(BJ)": 18.58, "r²SCAN-D4": 18.6, "B2GP-PLYP-D3(BJ)": 18.75, "CCSD(T)": 18.85}, "agreement": "They agree on its sign, and span 0.31 eV (2% of ωB97M-V's).", "of_which_eV": {"zero-point": -0.25, "spin–orbit": 0.0}, "dissociation_energy_of_Si(OH)3(OMe)⁺_into_these_in_ωB97M-V_eV": 8.98}, {"dissociative attachment": "e⁻ + Si(OH)3(OMe) → Si(OH)2(OMe)⁻ + OH", "eV": {"ωB97M-V": 4.44, "PBE0-D3(BJ)": 4.38, "r²SCAN-D4": 4.45, "B2GP-PLYP-D3(BJ)": 4.55, "CCSD(T)": 4.53}, "agreement": "They agree on its sign, and span 0.17 eV (4% of ωB97M-V's).", "of_which_eV": {"zero-point": -0.24, "spin–orbit": 0.0}}, {"dissociative attachment": "e⁻ + Si(OH)3(OMe) → Si(OH)2(OMe) + OH⁻", "eV": {"ωB97M-V": 4.21, "PBE0-D3(BJ)": 4.05, "r²SCAN-D4": 3.99, "B2GP-PLYP-D3(BJ)": 4.08, "CCSD(T)": 4.15}, "agreement": "They agree on its sign, and span 0.22 eV (5% of ωB97M-V's).", "of_which_eV": {"zero-point": -0.2, "spin–orbit": 0.0}}, {"ion pair": "e⁻ + Si(OH)3(OMe) → Si(OH)2(OMe)⁺ + OH⁻ + e⁻", "eV": {"ωB97M-V": 10.57, "PBE0-D3(BJ)": 10.62, "r²SCAN-D4": 10.61, "B2GP-PLYP-D3(BJ)": 10.5, "CCSD(T)": 10.6}, "agreement": "They agree on its sign, and span 0.12 eV (1% of ωB97M-V's).", "of_which_eV": {"zero-point": -0.15, "spin–orbit": 0.0}}]}, {"parts": [{"species": "Si(OH)3", "name": "trihydroxosilicon", "spins": {"Si(OH)3": "doublet", "Si(OH)3⁺": "singlet", "Si(OH)3⁻": "singlet"}, "in_ωB97M-V_eV": {"adiabatic ionisation energy": 6.6, "adiabatic electron affinity": 1.44}}, {"species": "OCH3", "name": "methoxy radical", "spins": {"OCH3": "doublet", "OCH3⁺": "singlet", "OCH3⁻": "singlet"}, "in_ωB97M-V_eV": {"adiabatic ionisation energy, to OCH3⁺ (rearranged)": 7.17, "adiabatic electron affinity": 1.46}, "notes": ["OCH3⁺ has 1 stretched or broken C–H bond (1.89 Å) and 1 new O–H contact at a bonding distance (0.98 Å).", "In the search's def2-SVP, the lowest form with the neutral's bonds is a triplet 3.5 eV higher, which may not be a minimum."]}], "thresholds": [{"bond dissociation energy at 0 K": "Si(OH)3(OMe) → Si(OH)3 + OCH3", "eV": {"ωB97M-V": 5.32, "PBE0-D3(BJ)": 5.0, "r²SCAN-D4": 4.94, "B2GP-PLYP-D3(BJ)": 5.3, "CCSD(T)": 5.4}, "agreement": "They agree on its sign, and span 0.46 eV (9% of ωB97M-V's).", "of_which_eV": {"zero-point": -0.22, "spin–orbit": 0.0}}, {"dissociative ionisation": "e⁻ + Si(OH)3(OMe) → Si(OH)3⁺ + OCH3 + 2 e⁻", "eV": {"ωB97M-V": 11.92, "PBE0-D3(BJ)": 11.81, "r²SCAN-D4": 11.79, "B2GP-PLYP-D3(BJ)": 11.98, "CCSD(T)": 12.11}, "agreement": "They agree on its sign, and span 0.32 eV (3% of ωB97M-V's).", "of_which_eV": {"zero-point": -0.18, "spin–orbit": 0.0}, "dissociation_energy_of_Si(OH)3(OMe)⁺_into_these_in_ωB97M-V_eV": 2.01}, {"dissociative ionisation": "e⁻ + Si(OH)3(OMe) → Si(OH)3 + OCH3⁺ (rearranged) + 2 e⁻", "eV": {"ωB97M-V": 12.5, "PBE0-D3(BJ)": 12.36, "r²SCAN-D4": 12.38, "B2GP-PLYP-D3(BJ)": 12.47, "CCSD(T)": 12.55}, "agreement": "They agree on its sign, and span 0.19 eV (2% of ωB97M-V's).", "of_which_eV": {"zero-point": -0.11, "spin–orbit": 0.0}, "dissociation_energy_of_Si(OH)3(OMe)⁺_into_these_in_ωB97M-V_eV": 2.59}, {"dissociative attachment": "e⁻ + Si(OH)3(OMe) → Si(OH)3⁻ + OCH3", "eV": {"ωB97M-V": 3.88, "PBE0-D3(BJ)": 3.8, "r²SCAN-D4": 3.84, "B2GP-PLYP-D3(BJ)": 4.05, "CCSD(T)": 4.05}, "agreement": "They agree on its sign, and span 0.25 eV (6% of ωB97M-V's).", "of_which_eV": {"zero-point": -0.25, "spin–orbit": 0.0}}, {"dissociative attachment": "e⁻ + Si(OH)3(OMe) → Si(OH)3 + OCH3⁻", "eV": {"ωB97M-V": 3.86, "PBE0-D3(BJ)": 3.62, "r²SCAN-D4": 3.55, "B2GP-PLYP-D3(BJ)": 3.8, "CCSD(T)": 3.86}, "agreement": "They agree on its sign, and span 0.31 eV (8% of ωB97M-V's).", "of_which_eV": {"zero-point": -0.25, "spin–orbit": 0.0}}, {"ion pair": "e⁻ + Si(OH)3(OMe) → Si(OH)3⁺ + OCH3⁻ + e⁻", "eV": {"ωB97M-V": 10.46, "PBE0-D3(BJ)": 10.43, "r²SCAN-D4": 10.4, "B2GP-PLYP-D3(BJ)": 10.48, "CCSD(T)": 10.56}, "agreement": "They agree on its sign, and span 0.16 eV (2% of ωB97M-V's).", "of_which_eV": {"zero-point": -0.21, "spin–orbit": 0.0}}]}], "notes": ["In ωB97M-V the lowest dissociative ionisation here is e⁻ + Si(OH)3(OMe) → Si(OH)3⁺ + OCH3 + 2 e⁻, at 11.92 eV. It's the lowest in the other methods too.", "In ωB97M-V the lowest dissociative attachment here is e⁻ + Si(OH)3(OMe) → Si(OH)3 + OCH3⁻, at 3.86 eV. It's the lowest in the other methods too."]}, "structures": [{"species": "Si(OH)3(OMe)", "spin": "singlet", "starts_relaxed": {"by the learned potential": 32, "by DFT": 1}, "in_ωB97X-D3(BJ)": {"parts": [{"part": "Si", "count": 1, "Hirshfeld_charge_e": 0.57}, {"part": "OH", "count": 3, "distances_Å": {"Si–O": 1.638}, "Hirshfeld_charge_e": -0.14}, {"part": "OMe", "count": 1, "distances_Å": {"Si–O": 1.627}, "Hirshfeld_charge_e": -0.15}], "angles_degrees": {"O–Si–O": [106, 107, 115]}, "zero_point_energy_eV": 2.367, "atoms_Å": "Si 0.000 0.000 0.000; O -0.543 1.389 -0.677; H 0.079 2.118 -0.712; O -1.328 -0.853 0.430; H -2.076 -0.351 0.758; O 0.985 0.427 1.234; H 1.604 -0.240 1.540; C 0.312 -1.635 -2.100; O 0.873 -0.956 -0.986; H -0.033 -0.922 -2.856; H 1.089 -2.265 -2.537; H -0.530 -2.262 -1.792"}}, {"species": "Si(OH)3(OMe)⁺", "spin": "doublet", "⟨S²⟩_in_ωB97M-V": 0.75, "starts_relaxed": {"by the learned potential": 36, "by DFT": 3}, "in_ωB97X-D3(BJ)": {"parts": [{"part": "Si", "count": 1, "Hirshfeld_charge_e": 0.68, "Hirshfeld_spin": 0.02}, {"part": "OH", "count": 3, "distances_Å": {"Si–O": 1.593}, "Hirshfeld_charge_e": -0.04, "Hirshfeld_spin": 0.03}, {"part": "OMe", "count": 1, "distances_Å": {"Si–O": 1.802}, "Hirshfeld_charge_e": 0.46, "Hirshfeld_spin": 0.93}], "angles_degrees": {"O–Si–O": [99, 102, 114, 117, 118]}, "zero_point_energy_eV": 2.254, "atoms_Å": "Si 0.000 0.000 0.000; O -0.982 0.201 -1.239; H -1.178 1.040 -1.664; O 0.830 1.267 0.513; H 0.752 1.643 1.394; O -0.479 -0.987 1.154; H -1.214 -1.603 1.077; C 2.604 -0.693 -0.912; O 1.270 -0.985 -0.813; H 2.875 0.292 -0.540; H 3.122 -1.513 -0.359; H 2.914 -0.913 -1.950"}}], "run_times": ["search over shapes, conformers and spins, with the learned potential OrbMol-v2, 2 runs (10 to 12 atoms): 30 s each on 4 vCPUs (AMD EPYC).", "ωB97X-D3(BJ) relaxations of a neutral species, with its vibrations, and its single points in four functionals and with spin–orbit coupling, and its ions at that structure, its Hartree–Fock orbitals and its dipole in small fields, in PySCF, 5 runs (2 to 12 atoms): 21 to 829 s each on 4 vCPUs (AMD EPYC).", "CCSD(T) in a quadruple-zeta basis, in PySCF, 3 runs (12 atoms): 354 to 1,156 s each on 16 vCPUs (AMD EPYC).", "search over the ions' shapes, conformers and spins, with the learned potential OrbMol-v2, 4 runs (5 to 12 atoms): 34 to 85 s each on 4 vCPUs (AMD EPYC, Intel Xeon).", "ωB97X-D3(BJ) relaxations of a cation, with its vibrations, and its single points in four functionals and with spin–orbit coupling, in PySCF, 5 runs (2 to 12 atoms): 16 to 1,146 s each on 4 vCPUs (AMD EPYC, Intel Xeon).", "ωB97X-D3(BJ) relaxations of an anion, in PySCF (12 atoms): 1,538 s on 4 vCPUs (AMD EPYC).", "CCSD(T) in a quadruple-zeta basis, in PySCF, 9 runs (7 to 10 atoms): 31 to 797 s each on 8 vCPUs (AMD EPYC, Intel Xeon).", "ωB97X-D3(BJ) relaxations of an anion, with its vibrations, and its single points in four functionals and with spin–orbit coupling, in PySCF, 4 runs (2 to 10 atoms): 16 to 531 s each on 4 vCPUs (AMD EPYC).", "CCSD(T) in a quadruple-zeta basis, in PySCF, 6 runs (2 to 5 atoms): 8 to 30 s each on 4 vCPUs (AMD EPYC)."]}